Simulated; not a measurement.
{"material": "amorphous Ba₀.₅Si₀.₅O₀.₉₁N₀.₃₉ on GaN", "family": "amorphous insulators on GaN and silicon carbide", "design": {"channel": "GaN", "host": "Si", "guest": "Ba", "share": 0.5, "nitrogen": 0.3}, "what": "one periodic stack of amorphous Ba₀.₅Si₀.₅O₀.₉₁N₀.₃₉ and GaN(0001), with two interfaces", "formula": "Ba25Ga120H18N142O51Si25", "method": "Quenched from the melt with the learned potential PET-MAD, and partly relaxed in r²SCAN with the channel's inner planes held. The barriers use this stack's line-up, HSE06 edges for the channel, and dielectric-dependent PBE0 edges for the vibrating glass. The channel is two mirrored halves, whose backs are capped with hydrogen and face each other across a gap.", "check_against_measurements": {"summary": "Barriers for holes were compared with 18 photoemission values from three groups, mostly of simple oxides on GaN. A change of insulator within one group's values was 0.63 eV off, against 1.03 eV for predicting no change, but among the metal oxides alone it was hardly better than predicting no change. Barriers for electrons failed the same check (1.6 eV off, no better than no change), and oxynitrides, the interface's own dipole and the other properties are unchecked.", "properties": {"barrier for holes": {"bar": "missed, with an error in a change of 0.63 eV, where 0.5 was allowed and predicting no change gives 1.03", "least_change_taken_as_resolved": "0.65 eV"}}, "failed": {"barrier for electrons": "an error in a change of 1.63 eV, against a bar of 0.50 and 1.60 for predicting no change"}}, "known_limit": "Against 12 measured cases on GaN and SiC, ten of this method's conduction edges were within about 0.8 eV, as often high as low. MgO's was about 3 eV too low, and that of an oxide of Al and Ti 1.5 eV too high. So a change in the barrier for electrons between insulators was no better than predicting none.", "caveats": ["By our own rule, a cell is partly crystallised if its cations' strongest Bragg peak is over half a perfect crystal's. Glassy ones have 0.15 to 0.4 of it, and some lie between.", "The hybrid's gaps of these glasses can miss those of real films by about 2 eV either way. Silica's is 9.9 eV against a measured 8.9 (Afanas'ev and Stesmans, 2000), and MgO's barriers on GaN are 2.3 eV for holes and 0.1 for electrons, against a measured 1.2 and 2.8 (Supardan and colleagues, 2019)."], "against_photoemission": "This very pair wasn't compared. In the check's SiO₂ on GaN, the barrier for holes is within 0.1 eV of the median of 2 series of measurements (whose values span 1.2 eV). Nitrogen moves the valence edge, and this design may miss by another amount.", "quench_ps": 13.8, "partly_crystallised": false, "strongest_bragg_peak_of_the_cations": 0.13, "barriers_ev": {"electrons": 1.963, "holes": -0.383}, "r2scan_gap_at_one_k_point_ev": 1.203, "largest_force_left_ev_angstrom": 0.497, "structure_from_learned_potential": {"lattice_angstrom": [[9.567, 5.524, 0.0], [-9.567, 5.524, 0.0], [0.0, 0.0, 50.433]], "sites_fractional": [["Ga", 0.9955, 0.4979, 0.5581], ["Ga", 0.1642, 0.8316, 0.5568], ["Ga", 0.0051, 0.998, 0.5544], ["Ga", 0.1621, 0.3293, 0.5557], ["Ga", 0.3201, 0.6625, 0.5572], ["Ga", 0.3361, 0.169, 0.5569], ["Ga", 0.499, 0.5045, 0.5605], ["Ga", 0.6697, 0.8336, 0.5462], ["Ga", 0.5007, 0.009, 0.5577], ["Ga", 0.6681, 0.3369, 0.5551], ["Ga", 0.8362, 0.6704, 0.5551], ["Ga", 0.8352, 0.1641, 0.555], ["N", 0.162, 0.6656, 0.5426], ["N", 0.3331, 0.9998, 0.5442], ["N", 0.171, 0.1673, 0.5429], ["N", 0.3311, 0.5006, 0.5455], ["N", 0.4991, 0.8349, 0.5465], ["N", 0.5002, 0.3397, 0.5444], ["N", 0.6643, 0.6634, 0.5431], ["N", 0.8373, 0.0001, 0.5415], ["N", 0.669, 0.1672, 0.5436], ["N", 0.8323, 0.5022, 0.5434], ["N", 0.0012, 0.8329, 0.5418], ["N", 0.9978, 0.3325, 0.5432], ["Ga", 0.1651, 0.6663, 0.5048], ["Ga", 0.3323, 0.9998, 0.5053], ["Ga", 0.1682, 0.1672, 0.5046], ["Ga", 0.3335, 0.4999, 0.5059], ["Ga", 0.4962, 0.8335, 0.5044], ["Ga", 0.4995, 0.3343, 0.5055], ["Ga", 0.666, 0.6621, 0.5039], ["Ga", 0.8369, 0.0029, 0.5029], ["Ga", 0.667, 0.1668, 0.5048], ["Ga", 0.8341, 0.5001, 0.5049], ["Ga", 0.0007, 0.8332, 0.5041], ["Ga", 0.0004, 0.3345, 0.5048], ["N", 0.0, 0.5, 0.4921], ["N", 0.1667, 0.8333, 0.4921], ["N", 0.0, 0.0, 0.4921], ["N", 0.1667, 0.3333, 0.4921], ["N", 0.3333, 0.6667, 0.4921], ["N", 0.3333, 0.1667, 0.4921], ["N", 0.5, 0.5, 0.4921], ["N", 0.6667, 0.8333, 0.4921], ["N", 0.5, 0.0, 0.4921], ["N", 0.6667, 0.3333, 0.4921], ["N", 0.8333, 0.6667, 0.4921], ["N", 0.8333, 0.1667, 0.4921], ["Ga", 0.0, 0.5, 0.4533], ["Ga", 0.1667, 0.8333, 0.4533], ["Ga", 0.0, 0.0, 0.4533], ["Ga", 0.1667, 0.3333, 0.4533], ["Ga", 0.3333, 0.6667, 0.4533], ["Ga", 0.3333, 0.1667, 0.4533], ["Ga", 0.5, 0.5, 0.4533], ["Ga", 0.6667, 0.8333, 0.4533], ["Ga", 0.5, 0.0, 0.4533], ["Ga", 0.6667, 0.3333, 0.4533], ["Ga", 0.8333, 0.6667, 0.4533], ["Ga", 0.8333, 0.1667, 0.4533], ["N", 0.1667, 0.6667, 0.4406], ["N", 0.3333, 1.0, 0.4406], ["N", 0.1667, 0.1667, 0.4406], ["N", 0.3333, 0.5, 0.4406], ["N", 0.5, 0.8333, 0.4406], ["N", 0.5, 0.3333, 0.4406], ["N", 0.6667, 0.6667, 0.4406], ["N", 0.8333, 1.0, 0.4406], ["N", 0.6667, 0.1667, 0.4406], ["N", 0.8333, 0.5, 0.4406], ["N", 0.0, 0.8333, 0.4406], ["N", 1.0, 0.3333, 0.4406], ["Ga", 0.1667, 0.6667, 0.4018], ["Ga", 0.3333, 1.0, 0.4018], ["Ga", 0.1667, 0.1667, 0.4018], ["Ga", 0.3333, 0.5, 0.4018], ["Ga", 0.5, 0.8333, 0.4018], ["Ga", 0.5, 0.3333, 0.4018], ["Ga", 0.6667, 0.6667, 0.4018], ["Ga", 0.8333, 1.0, 0.4018], ["Ga", 0.6667, 0.1667, 0.4018], ["Ga", 0.8333, 0.5, 0.4018], ["Ga", 0.0, 0.8333, 0.4018], ["Ga", 1.0, 0.3333, 0.4018], ["N", 0.0, 0.5, 0.3891], ["N", 0.1667, 0.8333, 0.3891], ["N", 0.0, 0.0, 0.3891], ["N", 0.1667, 0.3333, 0.3891], ["N", 0.3333, 0.6667, 0.3891], ["N", 0.3333, 0.1667, 0.3891], ["N", 0.5, 0.5, 0.3891], ["N", 0.6667, 0.8333, 0.3891], ["N", 0.5, 0.0, 0.3891], ["N", 0.6667, 0.3333, 0.3891], ["N", 0.8333, 0.6667, 0.3891], ["N", 0.8333, 0.1667, 0.3891], ["Ga", 0.0, 0.5, 0.3503], ["Ga", 0.1667, 0.8333, 0.3503], ["Ga", 0.0, 0.0, 0.3503], ["Ga", 0.1667, 0.3333, 0.3503], ["Ga", 0.3333, 0.6667, 0.3503], ["Ga", 0.3333, 0.1667, 0.3503], ["Ga", 0.5, 0.5, 0.3503], ["Ga", 0.6667, 0.8333, 0.3503], ["Ga", 0.5, 0.0, 0.3503], ["Ga", 0.6667, 0.3333, 0.3503], ["Ga", 0.8333, 0.6667, 0.3503], ["Ga", 0.8333, 0.1667, 0.3503], ["N", 0.1667, 0.6667, 0.3376], ["N", 0.3333, 1.0, 0.3376], ["N", 0.1667, 0.1667, 0.3376], ["N", 0.3333, 0.5, 0.3376], ["N", 0.5, 0.8333, 0.3376], ["N", 0.5, 0.3333, 0.3376], ["N", 0.6667, 0.6667, 0.3376], ["N", 0.8333, 1.0, 0.3376], ["N", 0.6667, 0.1667, 0.3376], ["N", 0.8333, 0.5, 0.3376], ["N", 0.0, 0.8333, 0.3376], ["N", 1.0, 0.3333, 0.3376], ["H", 0.3333, 1.0, 0.3174], ["H", 0.1667, 0.1667, 0.3174], ["H", 0.3333, 0.5, 0.3174], ["H", 0.5, 0.8333, 0.3174], ["H", 0.6667, 0.6667, 0.3174], ["H", 0.6667, 0.1667, 0.3174], ["H", 0.8333, 0.5, 0.3174], ["H", 0.0, 0.8333, 0.3174], ["H", 1.0, 0.3333, 0.3174], ["Ga", 0.9969, 0.5002, 0.0018], ["Ga", 0.1632, 0.8321, 0.0024], ["Ga", 0.9939, 0.9923, 0.9961], ["Ga", 0.1655, 0.333, 0.0004], ["Ga", 0.3352, 0.6647, 0.9995], ["Ga", 0.3334, 0.1667, 0.0004], ["Ga", 0.4982, 0.4991, 0.0017], ["Ga", 0.6643, 0.8337, 1.0], ["Ga", 0.4973, 0.9947, 0.0011], ["Ga", 0.6628, 0.3334, 0.0024], ["Ga", 0.8293, 0.6626, 0.9982], ["Ga", 0.8284, 0.1693, 0.9984], ["N", 0.1683, 0.6654, 0.0123], ["N", 0.3324, 0.0001, 0.0127], ["N", 0.1612, 0.1612, 0.0105], ["N", 0.3315, 0.4975, 0.0133], ["N", 0.4983, 0.8298, 0.0139], ["N", 0.4956, 0.3331, 0.0139], ["N", 0.6644, 0.6655, 0.0122], ["N", 0.8341, 0.0036, 0.0109], ["N", 0.6621, 0.1637, 0.0131], ["N", 0.8311, 0.5014, 0.014], ["N", 0.9948, 0.8316, 0.013], ["N", 0.9984, 0.3317, 0.0124], ["Ga", 0.1675, 0.6663, 0.0516], ["Ga", 0.3338, 0.0004, 0.0517], ["Ga", 0.165, 0.1649, 0.0506], ["Ga", 0.3332, 0.5, 0.0519], ["Ga", 0.5001, 0.8326, 0.0519], ["Ga", 0.4995, 0.3334, 0.0523], ["Ga", 0.6673, 0.6668, 0.0513], ["Ga", 0.8343, 0.0011, 0.0504], ["Ga", 0.6666, 0.1659, 0.0517], ["Ga", 0.8332, 0.5013, 0.052], ["Ga", 0.9983, 0.8333, 0.0513], ["Ga", 0.9995, 0.3325, 0.0514], ["N", 0.0, 0.5, 0.0642], ["N", 0.1667, 0.8333, 0.0642], ["N", 0.0, 0.0, 0.0642], ["N", 0.1667, 0.3333, 0.0642], ["N", 0.3333, 0.6667, 0.0642], ["N", 0.3333, 0.1667, 0.0642], ["N", 0.5, 0.5, 0.0642], ["N", 0.6667, 0.8333, 0.0642], ["N", 0.5, 0.0, 0.0642], ["N", 0.6667, 0.3333, 0.0642], ["N", 0.8333, 0.6667, 0.0642], ["N", 0.8333, 0.1667, 0.0642], ["Ga", 0.0, 0.5, 0.103], ["Ga", 0.1667, 0.8333, 0.103], ["Ga", 0.0, 0.0, 0.103], ["Ga", 0.1667, 0.3333, 0.103], ["Ga", 0.3333, 0.6667, 0.103], ["Ga", 0.3333, 0.1667, 0.103], ["Ga", 0.5, 0.5, 0.103], ["Ga", 0.6667, 0.8333, 0.103], ["Ga", 0.5, 0.0, 0.103], ["Ga", 0.6667, 0.3333, 0.103], ["Ga", 0.8333, 0.6667, 0.103], ["Ga", 0.8333, 0.1667, 0.103], ["N", 0.1667, 0.6667, 0.1157], ["N", 0.3333, 1.0, 0.1157], ["N", 0.1667, 0.1667, 0.1157], ["N", 0.3333, 0.5, 0.1157], ["N", 0.5, 0.8333, 0.1157], ["N", 0.5, 0.3333, 0.1157], ["N", 0.6667, 0.6667, 0.1157], ["N", 0.8333, 1.0, 0.1157], ["N", 0.6667, 0.1667, 0.1157], ["N", 0.8333, 0.5, 0.1157], ["N", 0.0, 0.8333, 0.1157], ["N", 1.0, 0.3333, 0.1157], ["Ga", 0.1667, 0.6667, 0.1545], ["Ga", 0.3333, 1.0, 0.1545], ["Ga", 0.1667, 0.1667, 0.1545], ["Ga", 0.3333, 0.5, 0.1545], ["Ga", 0.5, 0.8333, 0.1545], ["Ga", 0.5, 0.3333, 0.1545], ["Ga", 0.6667, 0.6667, 0.1545], ["Ga", 0.8333, 1.0, 0.1545], ["Ga", 0.6667, 0.1667, 0.1545], ["Ga", 0.8333, 0.5, 0.1545], ["Ga", 0.0, 0.8333, 0.1545], ["Ga", 1.0, 0.3333, 0.1545], ["N", 0.0, 0.5, 0.1672], ["N", 0.1667, 0.8333, 0.1672], ["N", 0.0, 0.0, 0.1672], ["N", 0.1667, 0.3333, 0.1672], ["N", 0.3333, 0.6667, 0.1672], ["N", 0.3333, 0.1667, 0.1672], ["N", 0.5, 0.5, 0.1672], ["N", 0.6667, 0.8333, 0.1672], ["N", 0.5, 0.0, 0.1672], ["N", 0.6667, 0.3333, 0.1672], ["N", 0.8333, 0.6667, 0.1672], ["N", 0.8333, 0.1667, 0.1672], ["Ga", 0.0, 0.5, 0.206], ["Ga", 0.1667, 0.8333, 0.206], ["Ga", 0.0, 0.0, 0.206], ["Ga", 0.1667, 0.3333, 0.206], ["Ga", 0.3333, 0.6667, 0.206], ["Ga", 0.3333, 0.1667, 0.206], ["Ga", 0.5, 0.5, 0.206], ["Ga", 0.6667, 0.8333, 0.206], ["Ga", 0.5, 0.0, 0.206], ["Ga", 0.6667, 0.3333, 0.206], ["Ga", 0.8333, 0.6667, 0.206], ["Ga", 0.8333, 0.1667, 0.206], ["N", 0.1667, 0.6667, 0.2187], ["N", 0.3333, 1.0, 0.2187], ["N", 0.1667, 0.1667, 0.2187], ["N", 0.3333, 0.5, 0.2187], ["N", 0.5, 0.8333, 0.2187], ["N", 0.5, 0.3333, 0.2187], ["N", 0.6667, 0.6667, 0.2187], ["N", 0.8333, 1.0, 0.2187], ["N", 0.6667, 0.1667, 0.2187], ["N", 0.8333, 0.5, 0.2187], ["N", 0.0, 0.8333, 0.2187], ["N", 1.0, 0.3333, 0.2187], ["H", 0.3333, 1.0, 0.2389], ["H", 0.1667, 0.1667, 0.2389], ["H", 0.3333, 0.5, 0.2389], ["H", 0.5, 0.8333, 0.2389], ["H", 0.6667, 0.6667, 0.2389], ["H", 0.6667, 0.1667, 0.2389], ["H", 0.8333, 0.5, 0.2389], ["H", 0.0, 0.8333, 0.2389], ["H", 1.0, 0.3333, 0.2389], ["O", 0.3955, 0.0427, 0.7226], ["N", 0.6597, 0.8366, 0.962], ["N", 0.6245, 0.7048, 0.7176], ["N", 0.1283, 0.8079, 0.5939], ["Si", 0.6352, 0.2854, 0.8453], ["O", 0.0057, 0.4639, 0.8741], ["Si", 0.9934, 0.8382, 0.6038], ["Ba", 0.9815, 0.689, 0.7064], ["O", 0.5945, 0.5657, 0.7656], ["O", 0.5794, 0.9592, 0.8376], ["O", 0.4783, 0.9458, 0.9653], ["O", 0.5165, 0.0438, 0.5949], ["O", 0.7703, 0.788, 0.9173], ["O", 0.7579, 0.2229, 0.7213], ["Si", 0.7502, 0.0704, 0.843], ["O", 0.9496, 0.7283, 0.788], ["Ba", 0.8427, 0.2889, 0.6258], ["Si", 0.0475, 0.8812, 0.8007], ["N", 0.4701, 0.5167, 0.6727], ["O", 0.0703, 0.0096, 0.7814], ["O", 0.304, 0.4823, 0.9193], ["O", 0.6607, 0.3217, 0.5917], ["O", 0.4041, 0.6769, 0.8444], ["Ba", 0.0828, 0.1745, 0.9243], ["Si", 0.3396, 0.4964, 0.9504], ["O", 0.1516, 0.5354, 0.714], ["O", 0.4616, 0.7895, 0.7977], ["Si", 0.8284, 0.9136, 0.8355], ["Ba", 0.1985, 0.1053, 0.7355], ["Si", 0.7668, 0.1266, 0.7455], ["Si", 0.5124, 0.3313, 0.9512], ["N", 0.6443, 0.9505, 0.7461], ["O", 0.8504, 0.1238, 0.5909], ["Ba", 0.993, 0.2773, 0.7015], ["O", 0.2349, 0.8375, 0.6884], ["O", 0.0478, 0.7887, 0.9205], ["Si", 0.6225, 0.6563, 0.6849], ["N", 0.6617, 0.3474, 0.9651], ["O", 0.5105, 0.5403, 0.5963], ["Ba", 0.2865, 0.6284, 0.6702], ["Si", 0.2384, 0.6125, 0.7412], ["O", 0.9607, 0.488, 0.9658], ["N", 0.5204, 0.3119, 0.9191], ["O", 0.7558, 0.6393, 0.6774], ["N", 0.3687, 0.657, 0.9618], ["O", 0.9858, 0.4264, 0.822], ["O", 0.2577, 0.3265, 0.8234], ["O", 0.1453, 0.8315, 0.966], ["Ba", 0.1121, 0.5806, 0.9235], ["O", 0.4994, 0.4621, 0.8765], ["O", 0.4885, 0.8564, 0.9202], ["N", 0.4096, 0.6479, 0.7416], ["O", 0.1306, 0.2781, 0.5911], ["Si", 0.5082, 0.5605, 0.7395], ["N", 0.5121, 0.2188, 0.8694], ["Ba", 0.3279, 0.9952, 0.9296], ["Si", 0.5203, 0.1912, 0.6064], ["Si", 0.8967, 0.405, 0.8493], ["Si", 0.4498, 0.3059, 0.889], ["N", 0.9729, 0.9537, 0.9566], ["O", 0.3747, 0.1787, 0.5934], ["Si", 0.8141, 0.3555, 0.9541], ["Si", 0.3645, 0.3859, 0.6941], ["O", 0.1962, 0.3658, 0.9637], ["O", 0.1981, 0.9037, 0.81], ["O", 0.8383, 0.3786, 0.9225], ["Ba", 0.0442, 0.2615, 0.7914], ["Si", 0.7895, 0.8149, 0.9487], ["Si", 0.5888, 0.9173, 0.6728], ["N", 0.2172, 0.2523, 0.6837], ["O", 0.9848, 0.8342, 0.6357], ["N", 0.7591, 0.2239, 0.8501], ["N", 0.7731, 0.4573, 0.8464], ["N", 0.4825, 0.8588, 0.7012], ["O", 0.5597, 0.2545, 0.8158], ["N", 0.835, 0.6894, 0.9606], ["O", 0.8318, 0.0491, 0.8164], ["O", 0.7574, 0.2016, 0.7729], ["Ba", 0.521, 0.4966, 0.8161], ["O", 0.2948, 0.6867, 0.5934], ["Ba", 0.8187, 0.8492, 0.7596], ["Si", 0.5459, 0.8062, 0.7282], ["O", 0.2751, 0.2102, 0.8899], ["Ba", 0.8061, 0.4487, 0.7887], ["Ba", 0.4992, 0.0221, 0.7836], ["O", 0.7271, 0.0673, 0.6713], ["Ba", 0.2693, 0.1178, 0.8397], ["N", 0.4261, 0.3991, 0.725], ["Ba", 0.7761, 0.5585, 0.899], ["Ba", 0.3144, 0.3231, 0.6293], ["Ba", 0.6685, 0.1447, 0.9019], ["Ba", 0.9293, 0.9609, 0.6709], ["O", 0.9946, 0.9015, 0.7161], ["N", 0.0075, 0.9919, 0.592], ["N", 0.9974, 0.5027, 0.5946], ["Si", 0.9973, 0.1324, 0.6029], ["O", 0.4777, 0.88, 0.6488], ["O", 0.8437, 0.7121, 0.591], ["Si", 0.346, 0.8869, 0.7125], ["N", 0.6726, 0.7707, 0.8281], ["Si", 0.1336, 0.6549, 0.6047], ["Si", 0.5041, 0.8242, 0.9513], ["Si", 0.0048, 0.8097, 0.9504], ["Ba", 0.5785, 0.7401, 0.886], ["Ba", 0.2778, 0.9416, 0.6408], ["O", 0.1448, 0.5342, 0.7667], ["O", 0.2678, 0.779, 0.738], ["Ba", 0.1993, 0.6721, 0.8104], ["O", 0.1474, 0.6625, 0.6367], ["N", 0.5344, 0.2263, 0.6388], ["Ba", 0.5611, 0.8197, 0.6086], ["N", 0.8153, 0.9964, 0.8644], ["O", 0.818, 0.2122, 0.9624], ["O", 0.4736, 0.4649, 0.9611], ["O", 0.3699, 0.1922, 0.9636], ["O", 0.9983, 0.1581, 0.6342], ["Ba", 0.2361, 0.4304, 0.865], ["Si", 0.5318, 0.7963, 0.8259], ["Ba", 0.7025, 0.5378, 0.6272], ["O", 0.9695, 0.9051, 0.8283], ["O", 0.6423, 0.7981, 0.6675], ["O", 0.9249, 0.1419, 0.7432], ["Ba", 0.5787, 0.2381, 0.6938]]}, "structure_after_r2scan": {"lattice_angstrom": [[9.567, 5.524, 0.0], [-9.567, 5.524, 0.0], [0.0, 0.0, 50.433]], "sites_fractional": [["Ga", 0.9963, 0.4978, 0.5586], ["Ga", 0.1637, 0.8309, 0.5573], ["Ga", 0.0057, 0.9982, 0.5551], ["Ga", 0.1627, 0.3292, 0.5565], ["Ga", 0.3202, 0.6628, 0.5575], ["Ga", 0.336, 0.169, 0.5572], ["Ga", 0.4991, 0.5045, 0.5609], ["Ga", 0.6698, 0.8334, 0.5469], ["Ga", 0.501, 0.0098, 0.558], ["Ga", 0.6684, 0.3375, 0.5553], ["Ga", 0.8363, 0.6705, 0.5557], ["Ga", 0.8362, 0.1644, 0.5555], ["N", 0.1624, 0.666, 0.5428], ["N", 0.333, 0.9998, 0.5444], ["N", 0.171, 0.1674, 0.543], ["N", 0.3311, 0.5007, 0.5456], ["N", 0.4992, 0.8355, 0.5463], ["N", 0.5002, 0.3394, 0.5444], ["N", 0.6647, 0.6635, 0.5432], ["N", 0.8375, 0.0, 0.5419], ["N", 0.67, 0.1677, 0.5438], ["N", 0.8331, 0.5028, 0.5436], ["N", 0.0013, 0.8331, 0.5421], ["N", 0.9986, 0.3322, 0.5434], ["Ga", 0.165, 0.6664, 0.5051], ["Ga", 0.3322, 0.9998, 0.5056], ["Ga", 0.1683, 0.1674, 0.5048], ["Ga", 0.3332, 0.4997, 0.5061], ["Ga", 0.4962, 0.8336, 0.5048], ["Ga", 0.4995, 0.3344, 0.5057], ["Ga", 0.6661, 0.6622, 0.5042], ["Ga", 0.8368, 0.0029, 0.5034], ["Ga", 0.6672, 0.167, 0.505], ["Ga", 0.8343, 0.5004, 0.5052], ["Ga", 0.0008, 0.8332, 0.5044], ["Ga", 0.0006, 0.3346, 0.5051], ["N", 0.0, 0.5, 0.4921], ["N", 0.1667, 0.8333, 0.4921], ["N", 0.0, 0.0, 0.4921], ["N", 0.1667, 0.3333, 0.4921], ["N", 0.3333, 0.6667, 0.4921], ["N", 0.3333, 0.1667, 0.4921], ["N", 0.5, 0.5, 0.4921], ["N", 0.6667, 0.8333, 0.4921], ["N", 0.5, 0.0, 0.4921], ["N", 0.6667, 0.3333, 0.4921], ["N", 0.8333, 0.6667, 0.4921], ["N", 0.8333, 0.1667, 0.4921], ["Ga", 0.0, 0.5, 0.4533], ["Ga", 0.1667, 0.8333, 0.4533], ["Ga", 0.0, 0.0, 0.4533], ["Ga", 0.1667, 0.3333, 0.4533], ["Ga", 0.3333, 0.6667, 0.4533], ["Ga", 0.3333, 0.1667, 0.4533], ["Ga", 0.5, 0.5, 0.4533], ["Ga", 0.6667, 0.8333, 0.4533], ["Ga", 0.5, 0.0, 0.4533], ["Ga", 0.6667, 0.3333, 0.4533], ["Ga", 0.8333, 0.6667, 0.4533], ["Ga", 0.8333, 0.1667, 0.4533], ["N", 0.1667, 0.6667, 0.4406], ["N", 0.3333, 1.0, 0.4406], ["N", 0.1667, 0.1667, 0.4406], ["N", 0.3333, 0.5, 0.4406], ["N", 0.5, 0.8333, 0.4406], ["N", 0.5, 0.3333, 0.4406], ["N", 0.6667, 0.6667, 0.4406], ["N", 0.8333, 1.0, 0.4406], ["N", 0.6667, 0.1667, 0.4406], ["N", 0.8333, 0.5, 0.4406], ["N", 0.0, 0.8333, 0.4406], ["N", 1.0, 0.3333, 0.4406], ["Ga", 0.1667, 0.6667, 0.4018], ["Ga", 0.3333, 1.0, 0.4018], ["Ga", 0.1667, 0.1667, 0.4018], ["Ga", 0.3333, 0.5, 0.4018], ["Ga", 0.5, 0.8333, 0.4018], ["Ga", 0.5, 0.3333, 0.4018], ["Ga", 0.6667, 0.6667, 0.4018], ["Ga", 0.8333, 1.0, 0.4018], ["Ga", 0.6667, 0.1667, 0.4018], ["Ga", 0.8333, 0.5, 0.4018], ["Ga", 0.0, 0.8333, 0.4018], ["Ga", 1.0, 0.3333, 0.4018], ["N", 0.0, 0.5, 0.3891], ["N", 0.1667, 0.8333, 0.3891], ["N", 0.0, 0.0, 0.3891], ["N", 0.1667, 0.3333, 0.3891], ["N", 0.3333, 0.6667, 0.3891], ["N", 0.3333, 0.1667, 0.3891], ["N", 0.5, 0.5, 0.3891], ["N", 0.6667, 0.8333, 0.3891], ["N", 0.5, 0.0, 0.3891], ["N", 0.6667, 0.3333, 0.3891], ["N", 0.8333, 0.6667, 0.3891], ["N", 0.8333, 0.1667, 0.3891], ["Ga", 0.0, 0.5, 0.3503], ["Ga", 0.1667, 0.8333, 0.3503], ["Ga", 0.0, 0.0, 0.3503], ["Ga", 0.1667, 0.3333, 0.3503], ["Ga", 0.3333, 0.6667, 0.3503], ["Ga", 0.3333, 0.1667, 0.3503], ["Ga", 0.5, 0.5, 0.3503], ["Ga", 0.6667, 0.8333, 0.3503], ["Ga", 0.5, 0.0, 0.3503], ["Ga", 0.6667, 0.3333, 0.3503], ["Ga", 0.8333, 0.6667, 0.3503], ["Ga", 0.8333, 0.1667, 0.3503], ["N", 0.1667, 0.6667, 0.3376], ["N", 0.3333, 1.0, 0.3376], ["N", 0.1667, 0.1667, 0.3376], ["N", 0.3333, 0.5, 0.3376], ["N", 0.5, 0.8333, 0.3376], ["N", 0.5, 0.3333, 0.3376], ["N", 0.6667, 0.6667, 0.3376], ["N", 0.8333, 1.0, 0.3376], ["N", 0.6667, 0.1667, 0.3376], ["N", 0.8333, 0.5, 0.3376], ["N", 0.0, 0.8333, 0.3376], ["N", 1.0, 0.3333, 0.3376], ["H", 0.3333, 1.0, 0.3174], ["H", 0.1667, 0.1667, 0.3174], ["H", 0.3333, 0.5, 0.3174], ["H", 0.5, 0.8333, 0.3174], ["H", 0.6667, 0.6667, 0.3174], ["H", 0.6667, 0.1667, 0.3174], ["H", 0.8333, 0.5, 0.3174], ["H", 0.0, 0.8333, 0.3174], ["H", 1.0, 0.3333, 0.3174], ["Ga", 0.9985, 0.5019, 0.0016], ["Ga", 0.1644, 0.833, 0.0025], ["Ga", 0.9986, 0.9979, 0.9968], ["Ga", 0.1677, 0.3359, 0.9991], ["Ga", 0.338, 0.6661, 0.9999], ["Ga", 0.336, 0.1688, 0.0006], ["Ga", 0.4997, 0.4997, 0.0012], ["Ga", 0.6663, 0.836, 0.0], ["Ga", 0.4987, 0.9967, 0.0017], ["Ga", 0.6653, 0.3362, 0.002], ["Ga", 0.8315, 0.6661, 0.9973], ["Ga", 0.83, 0.172, 0.9979], ["N", 0.1701, 0.6667, 0.0124], ["N", 0.333, 0.001, 0.0131], ["N", 0.1651, 0.1658, 0.0108], ["N", 0.3338, 0.4984, 0.0133], ["N", 0.5006, 0.8317, 0.0142], ["N", 0.4986, 0.3355, 0.0141], ["N", 0.6662, 0.6669, 0.0119], ["N", 0.8358, 0.0064, 0.011], ["N", 0.664, 0.1663, 0.0131], ["N", 0.8334, 0.5049, 0.0137], ["N", 0.9964, 0.8335, 0.013], ["N", 0.0005, 0.3335, 0.0122], ["Ga", 0.1676, 0.6664, 0.0515], ["Ga", 0.3337, 0.0004, 0.0517], ["Ga", 0.1654, 0.1659, 0.0504], ["Ga", 0.3333, 0.4997, 0.0517], ["Ga", 0.5003, 0.8327, 0.052], ["Ga", 0.4999, 0.3338, 0.0522], ["Ga", 0.6674, 0.6668, 0.051], ["Ga", 0.8345, 0.0017, 0.0503], ["Ga", 0.6669, 0.1664, 0.0515], ["Ga", 0.8335, 0.5019, 0.0517], ["Ga", 0.9982, 0.8333, 0.0512], ["Ga", 0.9999, 0.3326, 0.051], ["N", 0.0, 0.5, 0.0642], ["N", 0.1667, 0.8333, 0.0642], ["N", 0.0, 0.0, 0.0642], ["N", 0.1667, 0.3333, 0.0642], ["N", 0.3333, 0.6667, 0.0642], ["N", 0.3333, 0.1667, 0.0642], ["N", 0.5, 0.5, 0.0642], ["N", 0.6667, 0.8333, 0.0642], ["N", 0.5, 0.0, 0.0642], ["N", 0.6667, 0.3333, 0.0642], ["N", 0.8333, 0.6667, 0.0642], ["N", 0.8333, 0.1667, 0.0642], ["Ga", 0.0, 0.5, 0.103], ["Ga", 0.1667, 0.8333, 0.103], ["Ga", 0.0, 0.0, 0.103], ["Ga", 0.1667, 0.3333, 0.103], ["Ga", 0.3333, 0.6667, 0.103], ["Ga", 0.3333, 0.1667, 0.103], ["Ga", 0.5, 0.5, 0.103], ["Ga", 0.6667, 0.8333, 0.103], ["Ga", 0.5, 0.0, 0.103], ["Ga", 0.6667, 0.3333, 0.103], ["Ga", 0.8333, 0.6667, 0.103], ["Ga", 0.8333, 0.1667, 0.103], ["N", 0.1667, 0.6667, 0.1157], ["N", 0.3333, 1.0, 0.1157], ["N", 0.1667, 0.1667, 0.1157], ["N", 0.3333, 0.5, 0.1157], ["N", 0.5, 0.8333, 0.1157], ["N", 0.5, 0.3333, 0.1157], ["N", 0.6667, 0.6667, 0.1157], ["N", 0.8333, 1.0, 0.1157], ["N", 0.6667, 0.1667, 0.1157], ["N", 0.8333, 0.5, 0.1157], ["N", 0.0, 0.8333, 0.1157], ["N", 1.0, 0.3333, 0.1157], ["Ga", 0.1667, 0.6667, 0.1545], ["Ga", 0.3333, 1.0, 0.1545], ["Ga", 0.1667, 0.1667, 0.1545], ["Ga", 0.3333, 0.5, 0.1545], ["Ga", 0.5, 0.8333, 0.1545], ["Ga", 0.5, 0.3333, 0.1545], ["Ga", 0.6667, 0.6667, 0.1545], ["Ga", 0.8333, 1.0, 0.1545], ["Ga", 0.6667, 0.1667, 0.1545], ["Ga", 0.8333, 0.5, 0.1545], ["Ga", 0.0, 0.8333, 0.1545], ["Ga", 1.0, 0.3333, 0.1545], ["N", 0.0, 0.5, 0.1672], ["N", 0.1667, 0.8333, 0.1672], ["N", 0.0, 0.0, 0.1672], ["N", 0.1667, 0.3333, 0.1672], ["N", 0.3333, 0.6667, 0.1672], ["N", 0.3333, 0.1667, 0.1672], ["N", 0.5, 0.5, 0.1672], ["N", 0.6667, 0.8333, 0.1672], ["N", 0.5, 0.0, 0.1672], ["N", 0.6667, 0.3333, 0.1672], ["N", 0.8333, 0.6667, 0.1672], ["N", 0.8333, 0.1667, 0.1672], ["Ga", 0.0, 0.5, 0.206], ["Ga", 0.1667, 0.8333, 0.206], ["Ga", 0.0, 0.0, 0.206], ["Ga", 0.1667, 0.3333, 0.206], ["Ga", 0.3333, 0.6667, 0.206], ["Ga", 0.3333, 0.1667, 0.206], ["Ga", 0.5, 0.5, 0.206], ["Ga", 0.6667, 0.8333, 0.206], ["Ga", 0.5, 0.0, 0.206], ["Ga", 0.6667, 0.3333, 0.206], ["Ga", 0.8333, 0.6667, 0.206], ["Ga", 0.8333, 0.1667, 0.206], ["N", 0.1667, 0.6667, 0.2187], ["N", 0.3333, 1.0, 0.2187], ["N", 0.1667, 0.1667, 0.2187], ["N", 0.3333, 0.5, 0.2187], ["N", 0.5, 0.8333, 0.2187], ["N", 0.5, 0.3333, 0.2187], ["N", 0.6667, 0.6667, 0.2187], ["N", 0.8333, 1.0, 0.2187], ["N", 0.6667, 0.1667, 0.2187], ["N", 0.8333, 0.5, 0.2187], ["N", 0.0, 0.8333, 0.2187], ["N", 1.0, 0.3333, 0.2187], ["H", 0.3333, 1.0, 0.2389], ["H", 0.1667, 0.1667, 0.2389], ["H", 0.3333, 0.5, 0.2389], ["H", 0.5, 0.8333, 0.2389], ["H", 0.6667, 0.6667, 0.2389], ["H", 0.6667, 0.1667, 0.2389], ["H", 0.8333, 0.5, 0.2389], ["H", 0.0, 0.8333, 0.2389], ["H", 1.0, 0.3333, 0.2389], ["O", 0.4023, 0.0544, 0.7216], ["N", 0.6641, 0.8444, 0.962], ["N", 0.6265, 0.717, 0.7186], ["N", 0.1265, 0.8057, 0.5944], ["Si", 0.6782, 0.3088, 0.8449], ["O", 0.0399, 0.4951, 0.8766], ["Si", 0.9927, 0.8376, 0.6045], ["Ba", 0.9887, 0.6916, 0.7098], ["O", 0.6054, 0.5894, 0.767], ["O", 0.6314, 0.981, 0.8492], ["O", 0.4786, 0.948, 0.9662], ["O", 0.5184, 0.0466, 0.595], ["O", 0.8019, 0.8385, 0.9172], ["O", 0.788, 0.2492, 0.7219], ["Si", 0.8042, 0.1005, 0.8474], ["O", 0.9628, 0.7457, 0.7889], ["Ba", 0.838, 0.2848, 0.6262], ["Si", 0.0748, 0.8944, 0.8016], ["N", 0.482, 0.5236, 0.6742], ["O", 0.0967, 0.0271, 0.7835], ["O", 0.3277, 0.5024, 0.9187], ["O", 0.6613, 0.3246, 0.5918], ["O", 0.4428, 0.6991, 0.848], ["Ba", 0.053, 0.1165, 0.9122], ["Si", 0.3448, 0.4992, 0.9502], ["O", 0.1698, 0.5489, 0.7148], ["O", 0.532, 0.8382, 0.8044], ["Si", 0.879, 0.9411, 0.8397], ["Ba", 0.2093, 0.1166, 0.7361], ["Si", 0.7986, 0.1472, 0.7448], ["Si", 0.5152, 0.3302, 0.9509], ["N", 0.668, 0.9745, 0.745], ["O", 0.8538, 0.1257, 0.5913], ["Ba", 0.0132, 0.296, 0.6991], ["O", 0.2368, 0.8431, 0.6881], ["O", 0.0587, 0.8145, 0.9202], ["Si", 0.6304, 0.6665, 0.6865], ["N", 0.6679, 0.3566, 0.9649], ["O", 0.5119, 0.5435, 0.5965], ["Ba", 0.2956, 0.6355, 0.6706], ["Si", 0.2486, 0.6309, 0.7423], ["O", 0.9643, 0.4934, 0.9657], ["N", 0.5159, 0.2978, 0.9191], ["O", 0.767, 0.6546, 0.6793], ["N", 0.3754, 0.6599, 0.9627], ["O", 0.038, 0.451, 0.8251], ["O", 0.3012, 0.3575, 0.8209], ["O", 0.1467, 0.8304, 0.966], ["Ba", 0.127, 0.5862, 0.9246], ["O", 0.5264, 0.4747, 0.8782], ["O", 0.4851, 0.8574, 0.9211], ["N", 0.4223, 0.6779, 0.7456], ["O", 0.1343, 0.2789, 0.5918], ["Si", 0.5121, 0.5815, 0.7418], ["N", 0.5508, 0.2446, 0.8683], ["Ba", 0.3337, 0.9991, 0.9299], ["Si", 0.5211, 0.1943, 0.6064], ["Si", 0.9389, 0.4321, 0.8508], ["Si", 0.4705, 0.3127, 0.8879], ["N", 0.9824, 0.9653, 0.9583], ["O", 0.3743, 0.1791, 0.5935], ["Si", 0.8185, 0.3621, 0.9536], ["Si", 0.3732, 0.3971, 0.696], ["O", 0.1996, 0.3729, 0.9628], ["O", 0.2249, 0.9086, 0.809], ["O", 0.8425, 0.3851, 0.9219], ["Ba", 0.0745, 0.2742, 0.7911], ["Si", 0.802, 0.835, 0.9491], ["Si", 0.5908, 0.9234, 0.6733], ["N", 0.2308, 0.2599, 0.6843], ["O", 0.9827, 0.8333, 0.6362], ["N", 0.8045, 0.2515, 0.8523], ["N", 0.8149, 0.4814, 0.8456], ["N", 0.4866, 0.8694, 0.7018], ["O", 0.6067, 0.2738, 0.8152], ["N", 0.8389, 0.7007, 0.9595], ["O", 0.8616, 0.0622, 0.8189], ["O", 0.8008, 0.2189, 0.7733], ["Ba", 0.5726, 0.5307, 0.8176], ["O", 0.2961, 0.689, 0.5934], ["Ba", 0.8337, 0.8642, 0.7614], ["Si", 0.5588, 0.8266, 0.7291], ["O", 0.2968, 0.2184, 0.8842], ["Ba", 0.8668, 0.4732, 0.7892], ["Ba", 0.5427, 0.0479, 0.7845], ["O", 0.724, 0.0776, 0.6716], ["Ba", 0.3172, 0.146, 0.8345], ["N", 0.415, 0.4201, 0.728], ["Ba", 0.8042, 0.5746, 0.8961], ["Ba", 0.3171, 0.3216, 0.6314], ["Ba", 0.6716, 0.1486, 0.902], ["Ba", 0.9354, 0.9615, 0.6735], ["O", 0.0013, 0.9032, 0.7184], ["N", 0.0106, 0.9931, 0.5926], ["N", 0.0002, 0.5002, 0.5951], ["Si", 0.0006, 0.1339, 0.6037], ["O", 0.4791, 0.8837, 0.6492], ["O", 0.8429, 0.7119, 0.5915], ["Si", 0.3483, 0.8963, 0.7122], ["N", 0.719, 0.7946, 0.8376], ["Si", 0.1339, 0.6537, 0.6052], ["Si", 0.505, 0.8277, 0.952], ["Si", 0.0114, 0.8215, 0.9505], ["Ba", 0.5741, 0.7231, 0.8925], ["Ba", 0.2778, 0.9442, 0.6407], ["O", 0.1498, 0.553, 0.7674], ["O", 0.2685, 0.7926, 0.738], ["Ba", 0.2584, 0.6939, 0.8106], ["O", 0.1493, 0.6614, 0.6372], ["N", 0.535, 0.2298, 0.6388], ["Ba", 0.5583, 0.8166, 0.6094], ["N", 0.8992, 0.0505, 0.8668], ["O", 0.8175, 0.2172, 0.9625], ["O", 0.4763, 0.4642, 0.9609], ["O", 0.3786, 0.1916, 0.9647], ["O", 0.0006, 0.1585, 0.635], ["Ba", 0.256, 0.4345, 0.864], ["Si", 0.5831, 0.8263, 0.8336], ["Ba", 0.7029, 0.5428, 0.6293], ["O", 0.0129, 0.9245, 0.8308], ["O", 0.6473, 0.8071, 0.6686], ["O", 0.9531, 0.1567, 0.7408], ["Ba", 0.5954, 0.2289, 0.6925]]}, "definitions": "The barrier for holes is the channel's valence edge less the insulator's, and that for electrons is the insulator's conduction edge less the channel's. By our own rule, the glass's valence edge passes over one filled level for every 20 anions, which in oxides usually puts it 0.2 to 0.7 eV under the highest, and with nitrogen can put it further. Its conduction edge passes over up to as many empty levels that are spread over fewer than ten atoms.", "run_times": ["r²SCAN and HSE06 on the channel's crystal (4 atoms): 11 s on 16 vCPUs (Intel Xeon).", "melt, quench and vibrations of the glass with PET-MAD, 6 runs (106 atoms): 1,385 to 3,229 s each on 4 vCPUs (AMD EPYC).", "r²SCAN relaxation of the glass in the DFT code, 6 runs (106 atoms): 130 to 795 s each on 16 vCPUs (AMD EPYC, Intel Xeon).", "levels of the glass in the DFT code, once with HSE06 and twice with dielectric-dependent PBE0, 6 runs (106 atoms): 310 to 384 s each on 16 vCPUs (Intel Xeon).", "melt and quench of the insulator on the channel with PET-MAD, 10 runs (291 atoms): 984 to 1,784 s each on 16 vCPUs (AMD EPYC, Intel Xeon).", "r²SCAN relaxation of the stack in the DFT code, 10 runs (381 atoms): 373 to 1,045 s each on 16 vCPUs (AMD EPYC, Intel Xeon)."]}